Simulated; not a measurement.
{"molecule": "RhCp(PF3)", "what": "The cross section and rate for the ionisation of (cyclopentadienyl)(trifluorophosphine)rhodium by electrons, with its polarisability, in the gas", "formula": "C5H5F3PRh", "ligands": {"Cp": "cyclopentadienyl", "PF3": "trifluorophosphine"}, "about": "Each species is calculated as one molecule in vacuum, in its lowest form found. Molecules are chosen to fill series, and some have never been made.", "series": ["The ions of MCp(PF3), in the gas", "The ions of Rh(PF3)X, in the gas", "The ions of RhCpL (L neutral), in the gas"], "method": {"structure": "The lowest form found of the neutral, a singlet, from starts that the learned potential OrbMol-v2 proposed. It was relaxed in ωB97X-D3(BJ), in PySCF.", "cross_section": "The binary-encounter-Bethe (BEB) model of Kim and Rudd (Phys. Rev. A 50, 3954), a formula with no fitted constant, on the binding and kinetic energies of Hartree–Fock orbitals from PySCF 2.15.1. Those are in def2-TZVP. The level with the largest share (87%) of the orbital that ωB97X-D3(BJ)'s ion lacks is moved to ωB97M-V's vertical ionisation energy, as is any that lies above that, and the others keep Hartree–Fock's energies, which are often too deep. The rates depend strongly on those levels, so they're rougher than the peak. It's the total over all the ions that a collision gives, but leaves out excitation followed by autoionisation. Orbitals of like energies are listed together. Atoms beyond Ne have that basis uncontracted, and SBKJC core potentials, after Huo and Kim (Chem. Phys. Lett. 319, 576). Ionisation from those cores is left out.", "on_G₀W₀'s_levels": "The same sum, on ωB97X-D3(BJ)'s orbitals in that basis, with their binding energies from PySCF's G₀W₀ (density-fitted, by analytic continuation), and with no level moved. Each estimates a band of the photoelectron spectrum, without spin–orbit coupling, though beyond about 20 eV a real band often breaks up into satellites. Levels that DFT puts deeper than 40 eV only keep DFT's energies, and are marked so. A level's make-up is Löwdin's, in the free atoms' orbitals.", "dipole_and_polarisability": "ωB97M-V without its VV10 term, in PySCF, with all electrons in x2c-TZVPPall and diffuse functions. The polarisability is the electronic part alone, from the dipole in small static fields."}, "checks_against_measurements": ["On 1 measured peak cross section of a transition metal's compound, BEB on Hartree–Fock's levels is off by 0.30 Å² (2.0%), but that is too few to judge. BEB on G₀W₀'s levels is off by 9.7%.", "The rates, and the cross sections away from the peak, aren't checked.", "On 23 measured first photoelectron bands of transition metals' compounds (mostly closed shells), G₀W₀ is off by a mean of 0.25 eV (2.6%) and at most 0.7 eV, which passes the limit of 5% that was set beforehand. Their deeper levels aren't checked.", "On 16 measured polarisabilities (of hydrides, halides, three metallocenes and OsO4), ωB97M-V is off by a mean of 0.31 Å³ (3.6%), which passes the limit of 6% that was set beforehand, as do its trends. It had no case like this one, so this counts as unchecked."], "doubts": ["Some of these results are doubtful; see the notes after them."], "vertical_ionisation_energy_eV": {"ωB97M-V": 7.13, "PBE0-D3(BJ)": 7.03, "r²SCAN-D4": 6.96, "B2GP-PLYP-D3(BJ)": 7.18}, "Hartree–Fock_orbitals_[binding_eV,kinetic_eV,electrons]": [[7.5, 41.6, 2, "moved to the ionisation energy"], [9.5, 47.9, 2], [10.6, 55.8, 2], [10.9, 70.8, 2], [11.7, 54.9, 2], [11.9, 66.3, 2], [13.8, 41.0, 2], [14.7, 36.8, 4], [15.2, 34.0, 2], [15.5, 41.3, 2], [15.8, 34.3, 2], [18.1, 89.8, 4], [18.3, 87.9, 2], [19.5, 77.9, 4], [19.6, 34.6, 2], [20.4, 37.2, 4], [20.8, 65.2, 2], [21.3, 74.6, 4], [24.9, 62.6, 2], [26.5, 41.3, 4], [32.1, 38.3, 2], [44.3, 104.8, 4], [45.8, 92.8, 2], [64.0, 64.7, 6], [101.4, 43.1, 2], [306.1, 435.9, 10], [716.5, 1013.4, 6]], "BEB_cross_section_Å²": {"8 eV": 0.213, "10 eV": 0.773, "12 eV": 1.64, "15 eV": 3.36, "20 eV": 6.87, "30 eV": 13.1, "50 eV": 18.9, "70 eV": 20.6, "100 eV": 20.7, "200 eV": 17.4, "500 eV": 10.7, "1000 eV": 6.62}, "its_peak": {"eV": 86, "Å²": 20.9}, "BEB_rate_coefficient_for_Maxwellian_electrons_m³_per_s": {"kT = 2 eV": {"value": 9.9e-16, "with_the_methods'_highest_and_lowest_ionisation_energies": [9.6e-16, 1.1e-15]}, "kT = 3 eV": {"value": 5.6e-15, "with_the_methods'_highest_and_lowest_ionisation_energies": [5.5e-15, 5.9e-15]}, "kT = 5 eV": {"value": 2.9e-14, "with_the_methods'_highest_and_lowest_ionisation_energies": [2.9e-14, 3e-14]}, "kT = 10 eV": {"value": 1.4e-13, "with_the_methods'_highest_and_lowest_ionisation_energies": [1.4e-13, 1.4e-13]}}, "on_G₀W₀'s_levels": {"G₀W₀_levels_[binding_eV,kinetic_eV,electrons,make-up]": [[7.0, 50.4, 2, "50% C 2p, 39% Rh 4d"], [8.0, 62.5, 2, "74% Rh 4d"], [8.7, 68.4, 2, "88% Rh 4d"], [9.5, 59.2, 2, "63% Rh 4d, 27% C 2p"], [10.2, 52.7, 2, "51% Rh 4d, 38% C 2p"], [10.3, 49.7, 2, "47% C 2p, 47% Rh 4d"], [12.6, 50.3, 2, "33% C 2p, 20% F 2p"], [13.5, 37.4, 4, "76% C 2p"], [14.0, 37.8, 4, "63% C 2p"], [14.5, 35.6, 2, "66% C 2p, 26% H 1s"], [15.2, 92.6, 2, "99% F 2p"], [15.7, 88.5, 4, "96% F 2p"], [16.8, 81.8, 4, "98% F 2p"], [17.9, 30.9, 2, "50% C 2p, 27% H 1s"], [18.0, 61.4, 2, "70% F 2p"], [18.4, 38.4, 4, "45% C 2p, 24% C 2s"], [18.7, 72.0, 4, "76% F 2p"], [21.9, 62.4, 2, "57% F 2p, 25% P 3s"], [22.9, 42.2, 4, "56% C 2s, 29% C 2p"], [27.2, 39.0, 2, "62% C 2s, 25% C 2p"], [37.6, 105.5, 4, "88% F 2s"], [39.1, 90.3, 2, "75% F 2s"], [55.9, 65.2, 4, "99% Rh 4p", "DFT's"], [56.8, 64.7, 2, "98% Rh 4p", "DFT's"], [89.5, 43.8, 2, "97% Rh 4s", "DFT's"], [280.3, 435.5, 10, "99% C 1s", "DFT's"], [674.5, 1012.8, 6, "100% F 1s", "DFT's"]], "BEB_cross_section_Å²": {"8 eV": 0.226, "10 eV": 1.14, "12 eV": 2.56, "15 eV": 4.92, "20 eV": 9.57, "30 eV": 16.9, "50 eV": 23.2, "70 eV": 24.9, "100 eV": 24.8, "200 eV": 20.5, "500 eV": 12.5, "1000 eV": 7.68}, "its_peak": {"eV": 81, "Å²": 25.1}, "BEB_rate_coefficient_for_Maxwellian_electrons_m³_per_s": {"kT = 2 eV": 1.4e-15, "kT = 3 eV": 8e-15, "kT = 5 eV": 4e-14, "kT = 10 eV": 1.8e-13}, "agreement": "Its first level, at 6.99 eV, is 2% below ωB97M-V's vertical ionisation energy. Its peak is 20% above that on Hartree–Fock's levels, and its rate at kT = 3 eV is 43% above theirs."}, "in_ωB97M-V": {"dipole_moment_D": 2.68, "mean_polarisability_Å³": 16.8}, "atoms_in_ωB97X-D3(BJ)_Å": "Rh 0.000 0.000 0.000; C -1.180 -1.011 1.654; C -1.608 -1.322 0.301; C -0.602 -2.165 -0.323; C 0.492 -2.190 0.552; C 0.135 -1.480 1.771; H -1.757 -0.474 2.405; H -2.606 -1.138 -0.099; H -0.674 -2.638 -1.301; H 1.447 -2.684 0.372; H 0.783 -1.364 2.640; F -0.100 2.718 -1.635; P -0.955 1.495 -1.144; F -2.174 2.302 -0.565; F -1.645 1.143 -2.512", "notes_on_the_results": {"doubts": ["The methods disagree on the spin of RhCp(PF3): the triplet is lower in PBE0-D3(BJ) and r²SCAN-D4, by up to 0.07 eV. The relaxed RhCp(PF3) is taken as the singlet in every method."]}, "run_times": ["ωB97X-D3(BJ) relaxations of a neutral species, with its vibrations, and its single points in four functionals and with spin–orbit coupling, and its ions at that structure, its Hartree–Fock orbitals and its dipole in small fields, in PySCF (15 atoms): 3,623 s on 8 vCPUs (AMD EPYC).", "a repeat of a neutral's Hartree–Fock orbitals, in PySCF (15 atoms): 53 s on 16 vCPUs (AMD EPYC).", "ωB97X-D3(BJ) single points of a neutral and its cation, with the neutral's Hartree–Fock orbitals and G0W0 levels, in PySCF (15 atoms): 553 s on 8 vCPUs (AMD EPYC)."]}